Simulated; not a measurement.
{"formula": "Cu2Fe3Sn(PO4)6", "space_group": "P1", "property": "Bader charges", "method": {"name": "r²SCAN+U (U = 3 eV on Cu and 2.5 eV on Fe), with Bader's analysis of the density", "program": "our DFT code", "known_error": "In our tests on over 100 crystals, our DFT code's and VASP's mean charges of an element differed by 0.01 e in the median, and by about 0.3 e at most, in perchlorates, where our DFT code's match a calculation with all the electrons."}, "notes": ["Sites are numbered by element in the order of the structure's list, and are given only where an element's atoms differ by 0.05 e or more.", "A Bader charge is not an oxidation state: in a salt it's usually smaller, and in an alloy it also counts how the atoms share the space.", "Our own script averages the atoms' charges, and gives any maximum of the density on a bond between two like atoms of a non-metal or metalloid to those atoms.", "The values leave out spin–orbit coupling.", "The remaining notes are on the crystal's structure and ground state.", "In our tests on ten oxides and oxychlorides of divalent Cu, the gap in r²SCAN with a U missed measured ones by 0.4 eV on average, and was from 1.0 too narrow to 0.4 too wide.", "r²SCAN+U can choose the wrong magnetic order, or give one to a crystal that really has none.", "Where Cu is beyond divalent, the gap and the moments can be false: r²SCAN with a U gave both to LaCuO₃, whose films are paramagnetic metals (Wang et al., arXiv:2504.07369, 2025).", "With a U, an order of the d orbitals can distort a crystal far more than it really does."], "caution": "The crystal's structure or ground state is in some doubt; see the notes after the results.", "structure": {"cell": {"a": 8.238, "b": 8.523, "c": 8.542, "alpha": 92.78, "beta": 118.43, "gamma": 118.05}, "sites": [["Cu", "1a", 0, 0, 0], ["Cu", "1a", 0.0218, 0.5159, 0.5075], ["Fe", "1a", 0.2805, 0.1403, 0.8517], ["Fe", "1a", 0.2982, 0.6577, 0.3624], ["Fe", "1a", 0.7188, 0.8591, 0.1483], ["Sn", "1a", 0.7092, 0.345, 0.6313], ["P", "1a", 0.1985, 0.2581, 0.4635], ["P", "1a", 0.2101, 0.4538, 0.9524], ["P", "1a", 0.4642, 0.0221, 0.2372], ["P", "1a", 0.5321, 0.972, 0.761], ["P", "1a", 0.8015, 0.7471, 0.535], ["P", "1a", 0.8042, 0.5541, 0.0541], ["O", "1a", 0.0091, 0.1055, 0.2664], ["O", "1a", 0.0435, 0.4525, 0.7583], ["O", "1a", 0.1526, 0.2522, 0.9338], ["O", "1a", 0.1878, 0.1988, 0.6241], ["O", "1a", 0.1895, 0.4365, 0.4681], ["O", "1a", 0.2086, 0.5308, 0.1132], ["O", "1a", 0.2964, 0.0587, 0.0867], ["O", "1a", 0.3275, 0.7842, 0.5982], ["O", "1a", 0.3487, 0.8902, 0.3156], ["O", "1a", 0.4134, 0.3067, 0.4831], ["O", "1a", 0.4393, 0.5857, 0.9801], ["O", "1a", 0.4587, 0.0612, 0.8485], ["O", "1a", 0.5412, 0.9394, 0.1489], ["O", "1a", 0.5753, 0.4175, 0.0277], ["O", "1a", 0.5794, 0.686, 0.5013], ["O", "1a", 0.662, 0.1108, 0.6932], ["O", "1a", 0.6726, 0.2165, 0.3964], ["O", "1a", 0.7001, 0.9353, 0.9112], ["O", "1a", 0.7965, 0.4845, 0.8823], ["O", "1a", 0.8265, 0.808, 0.3807], ["O", "1a", 0.8275, 0.5736, 0.5385], ["O", "1a", 0.8607, 0.7555, 0.0762], ["O", "1a", 0.9656, 0.5445, 0.2369], ["O", "1a", 0.9849, 0.8995, 0.7333]], "relaxed_in": "r²SCAN+U (U = 3 eV on Cu and 2.5 eV on Fe)", "starting_structure": "a calculated one from the Alexandria database"}, "values": {"mean_charges_e": {"Cu": 1.38, "Fe": 2.06, "Sn": 2.75, "P": 3.9, "O": -1.46}, "charges_of_unlike_sites_e": {"O1": -1.49, "O2": -1.47, "O3": -1.49, "O4": -1.5, "O5": -1.46, "O6": -1.5, "O7": -1.47, "O8": -1.5, "O9": -1.49, "O10": -1.5, "O11": -1.25, "O12": -1.49, "O13": -1.49, "O14": -1.17, "O15": -1.49, "O16": -1.5, "O17": -1.49, "O18": -1.46, "O19": -1.52, "O20": -1.5, "O21": -1.45, "O22": -1.48, "O23": -1.45, "O24": -1.49}, "mean_basin_volumes_Å3": {"Cu": 10.5, "Fe": 7.6, "Sn": 9.6, "P": 2.8, "O": 15.1}}, "ground_state": {"method": "r²SCAN+U", "program": "our DFT code", "energy_above_hull_meV_per_atom": 58, "magnetic_order": "ferrimagnetic"}, "notes_on_the_results": {"notes": ["The remaining notes are on the crystal's structure and ground state.", "The crystal's relaxation moved far from the starting structure.", "The crystal's relaxation began in space group R3 with 36 atoms in the primitive cell, and didn't keep that symmetry."]}, "run_times": {"this_property": ["Our DFT code, r²SCAN+U single point with Bader charges (36 atoms, 6×6×6 k-mesh, spin-polarised): 7.3 min on 16 vCPUs (AMD EPYC)."]}}